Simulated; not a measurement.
{"formula": "AgAuZn4", "space_group": "C2/m", "property": "optical response and colour of a metal", "method": {"name": "r²SCAN", "program": "dft", "known_error": "In our tests on 21 metals, its reflectance near 633 nm missed the measured one by 4 percentage points in the median, but by 19 to 28 in copper, TiN and AuAl₂, and in an earlier test by 38 in VN."}, "notes": ["The spectrum is that of independent particles, without local fields or spin–orbit coupling. The free electrons' damping isn't calculated, but taken as 0.1 eV. The transitions between bands are smeared by 0.1 eV, and their lifetimes, which would smooth peaks and dips, are left out.", "A reflectance is a flat surface's at normal incidence, and the colour is that of its mirror reflection in daylight. They and ε are means over polarisations. The film is free-standing and has that mean ε, and the sunlight is AM1.5G. The sphere is far smaller than the wavelength, and a value for a range is a mean over photon energy.", "The lowest plasmon is taken as the first energy at which ε₁ rises through zero with an ε₂ under 2, or under 5 if that zero is sharp. The strongest peak of energy loss can lie far higher. Over 8 eV ε₁ often grazes zero, so the plasmon can be many eV wide, and another zero could have counted. Its energy hasn't been tested against measurement."], "structure": {"cell": {"a": 4.561, "b": 8.645, "c": 4.591, "beta": 94.33}, "sites": [["Ag", "2a", 0, 0, 0], ["Au", "2d", 0, 0.5, 0.5], ["Zn", "4g", 0, 0.329, 0], ["Zn", "4h", 0, 0.1709, 0.5]], "relaxed_in": "r²SCAN", "starting_structure": "a calculated one from the Alexandria database"}, "values": {"unscreened_plasma_energy_of_free_electrons_eV": 8.1, "least_unscreened_plasma_energy_over_polarisations_eV": 6.87, "polarisation_of_plasmon_and_onset": "in the direction in which the crystal conducts best", "lowest_plasmon_eV": 10.11, "interband_onset_eV": null, "reflectance_percent": {"450 nm": 68, "550 nm": 68, "633 nm": 72, "650 nm": 73}, "permittivity_at_633_nm": {"ε1": -16, "ε2": 19}, "interband_ε2": {"0.5 eV": 37, "0.75 eV": 37, "1 eV": 44, "1.25 eV": 36, "1.5 eV": 21, "2 eV": 18, "3 eV": 13, "5 eV": 3.1}, "plasmonic_quality_−ε1/ε2_at_633_nm": 0.86, "colour_CIELAB": {"L*": 87, "a*": 2, "b*": 1, "C*": 2}, "sunlight_absorbed_by_an_opaque_piece_percent": 23, "daylight_through_a_10_nm_film_percent": 21, "width_of_hyperbolic_range_eV": 0.0, "absorption_of_a_small_sphere_in_water_um2_per_um3": {"400 to 700 nm": 12, "700 to 1350 nm": 2.5}, "mean_interband_ε2_from_800_to_2500_nm": 36}, "ground_state": {"method": "r²SCAN", "program": "dft", "energy_above_hull_meV_per_atom": 40, "magnetic_order": "none"}, "notes_on_the_results": {"notes": ["The free electrons' plasma energy is 8.10 eV (8.8 at 18° from c, 8.5 at 22° from a and 6.9 along b). The plasmon is given for light polarised in the direction in which the crystal conducts best. With the transitions between bands, the lowest plasmon lies at 10.11 eV, where that polarisation's ε₁ rises through zero and ε₂, with the free electrons' part, is 1.9.", "Up to 8 eV, the mean ε₂ of the transitions between bands has a local peak of 45 at 1.0 eV. For light polarised in the direction in which the crystal conducts best, the ε₂ of the transitions between bands is already over 1 at 0.3 eV, the lowest energy that is looked at, so no onset is given. A clear window, in which it stays under 1 just above the plasmon, is looked for only where the plasmon lies under 5 eV.", "At 633 nm, by axis, ε is −21 + 16i at 27° from c, −18 + 21i at 23° from a and −9.6 + 20i along b. Depending on the polarisation, the reflectance runs from 64 to 78%, a contrast of 14 points.", "The absorption of a small sphere of it in water has no strong, clear peak between 0.5 and 5 eV, but rises to 168 μm² per μm³ by 5 eV. The sphere's plasmon needs ε₁ near −3.5 and a small ε₂.", "The remaining notes are on the crystal's structure and ground state.", "The crystal's relaxation began in space group P-1 with 6 atoms in the primitive cell, and ended within 0.03 Å of the higher symmetry of space group C2/m."]}, "run_times": {"this_property": ["r²SCAN single point with independent-particle optics (6 atoms, 720 k-points, 360-point k-mesh for the optics, 73 bands, k·p interpolation between the k-points): 43 s on 16 vCPUs (AMD EPYC)."]}}